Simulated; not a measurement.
{"step": "cyclo[C(CH2CH3)(SiH3)CHCHCHCH]* → (EtCp)* + SiH3*", "abbreviations": {"EtCp": "ethylcyclopentadienyl, C7H9"}, "face": "NiSi(111)", "about": "Part of a network of reactions for the thermal atomic layer deposition of NiSi on itself. The slab was cut from the crystal at rev-vdW-DF2's lattice (a = 5.156, b = 3.364, c = 5.600 Å), and is 8.2 Å thick, with its lowest 57% of atoms held and Ni and Si outermost. In rev-vdW-DF2 it had the lowest surface energy, by only 1 to 3%, of 39 endings of 9 low-index faces that aren't polar, each in its smallest cell, at chemical potentials midway between those of the film's equilibria with its two neighbouring solids. In rev-vdW-DF2's tests of this slab with Cl, CO and an adatom, a finer k-mesh than the energies' moved an energy of adsorption by up to 0.01 eV (0.8%), a wider cell (where the site was the same) by 0.009 eV (0.7%), and more held layers by 0.03 eV (2.3%), where the percentages are of those energies' mean size.", "method": "Plane-wave PAW DFT in our DFT code. rev-vdW-DF2 made the structures and vibrations, from starts that learned potentials proposed, and r²SCAN+rVV10, optB88-vdW and RPBE are single points on those structures. optB88-vdW is close kin to rev-vdW-DF2, so their agreement shows little, and RPBE has no dispersion, so it binds large fragments too weakly. A star marks what is adsorbed. Each fragment is alone in its cell on a clean face, where a film that grows is crowded and rough. Energies are electronic, with no zero-point energy unless they say so. The slab is Ni42Si48, with its lowest 51 atoms held, in a cell of 1.16 nm² by 27.5 Å, with a dipole correction. Its k-mesh is 2×2 shifted for structures and 3×3 shifted for energies, which are extrapolated from a Gaussian smearing of 0.2 eV. Each energy had a search for lower electronic states. rev-vdW-DF2's also tested for a magnet, and the other methods have spin only where it found one. Wavenumbers are with the slab held still, so by the reduced mass the stretch of a bond to one of its atoms is too low, by up to about half where that atom is much the lighter. Reactants and products are each at their lowest found, and apart, from runs that aren't among those timed here. For a metal complex that any cycle doses, a whole silane, H2, O2, O3 and N2O, that is only among the forms in which it lands from the gas. Free molecules and solids were relaxed in rev-vdW-DF2 too, in cells and meshes of their own, and each method has one cutoff for them and the slab. Atoms count as bonded within 1.22 times the sum of their covalent radii plus 0.1 Å, and hollows of different stacking aren't told apart.", "search": "The learned potential PET-MAD began 18 scans and 40 guesses with the bonds half made, and refined the lowest, which it also tried at 24 other places. Another learned potential climbed from 32 copies of the lowest tops. DFT tried 2 of the lowest paths, and a lower one may exist. Moves between sites and conformers are taken to be faster than the step. One calculator jumped between all these structures, which is the likely cause of any warning on its trajectory's energy.", "known_errors": ["Against 15 barriers of small molecules on Ru, Rh, Ir and NiAl, derived from measurements (three are those of functionals that match molecular beams, one of them RPBE), the mean absolute error was 0.41 eV (46% of the mean size) in rev-vdW-DF2, 0.50 (55%) in r²SCAN+rVV10, 0.35 (39%) in optB88-vdW and 0.16 (18%) in RPBE. On average rev-vdW-DF2 put the 7 from the gas 0.56 eV (77%) too low, the 5 splittings on the surface 0.29 eV (31%) too low and the 3 recombinations 0.28 eV (22%) too high. In rev-vdW-DF2, 29 differences between them of over 0.2 eV (0.87 on average) were 58% off, and 86% had the right sign. So rev-vdW-DF2 missed our pass mark (0.2 eV and 25%, with differences under 50% off and 85% right in sign). RPBE met it. Trends between faces are barely tested. No measured case had a halogen, a precursor or a large ligand, or was on Mo or a silicide.", "A random 162 steps were searched again on PET-MAD alone, about three times as hard and from another seed. In rev-vdW-DF2 its top was over 0.1 eV lower (about 14% of a typical barrier) in 24, and that much higher in 11. Only 10 of the lower ones were converged saddles that lead to the products, and those were at most 0.5 eV lower.", "As a test of the program alone, VASP made r²SCAN+rVV10 single points on the same structures for 1099 steps of smaller fragments without spin. Its barriers differed from our DFT code's by a mean 0.004 eV (0.6% of their mean size), and by at most 0.03."], "outcome": "On the lowest proposed path DFT couldn't converge this step's saddle, so the barrier is only an estimate, which may be too high or too low. The top is no stationary point: DFT relaxed it with its reacting coordinates held where PET-MAD's path was highest, and with springs on any other bond within the adsorbate that was about to part. Its distances from the slab were held too, as a first relaxation slid away from that point or was otherwise unsound. ", "reaction_energy_eV": {"rev-vdW-DF2": -1.17, "r²SCAN+rVV10": -1.27, "optB88-vdW": -1.2, "RPBE": -1.29, "range": "0.12 eV, 10% of their mean size (0.10 eV without RPBE)", "signs": "agree"}, "in_rev-vdW-DF2": {"apart": {"cyclo[C(CH2CH3)(SiH3)CHCHCHCH]*": "C to 1 Si (×3); C to 1 Ni", "(EtCp)*": "C to 1 Si (×3)", "SiH3*": "Si to 1 Si"}, "at_the_top": {"bonds_to_the_slab_Å": {"Si9–Si(s)": [2.47], "Si9–Ni(s)": [2.55], "H11–Ni(s)": [1.55]}, "own_bonds_Å": {"C1–C5": 1.53, "C5–C8": 1.51, "C8–Si9": 2.26, "Si9–H10": 1.5, "Si9–H11": 1.72, "Si9–H12": 1.5, "C8–C13": 1.47, "C13–C15": 1.38, "C15–C17": 1.44, "C8–C19": 1.46, "C17–C19": 1.38}, "bader_charge_e": 0.03, "bader_charges_e": {"C1": 0.03, "C5": 0.07, "C8": -0.28, "Si9": 2.03, "C13": -0.08, "C15": -0.04, "C17": -0.05, "C19": -0.08}, "work_function_eV": {"clean": 4.92, "with_it": 4.88}, "d_band_centre_of_the_bonded_atoms_when_clean_eV": -2.02, "largest_move_of_a_slab_atom_Å": 0.15, "wavenumbers_cm-1": "107i 20 33 45 76 85 90 126 156 203 209 217 329 352 383 450 571 593 611 673 697 705 728 754 771 799 855 878 889 945 969 1000 1012 1043 1050 1061 1180 1228 1259 1296 1303 1358 1370 1410 1422 1440 1453 1495 1655 2060 2115 2884 2936 2942 3009 3014 3089 3108 3115 3131", "structure_Å": "C1 0.00 0.00 4.60; H2 -0.56 -0.93 4.41; H3 -0.22 0.32 5.63; H4 1.07 -0.23 4.54; C5 -0.39 1.09 3.59; H6 -0.12 0.73 2.58; H7 0.21 2.00 3.78; C8 -1.86 1.41 3.66; Si9 -2.23 3.05 2.14; H10 -3.70 3.14 2.40; H11 -1.09 2.05 1.34; H12 -1.31 4.07 2.73; C13 -2.46 2.14 4.78; H14 -1.94 2.91 5.36; C15 -3.75 1.70 4.96; H16 -4.47 2.09 5.68; C17 -4.02 0.66 3.99; H18 -4.97 0.14 3.88; C19 -2.89 0.46 3.23; H20 -2.76 -0.27 2.43; Ni(s) -1.63 2.04 -0.12; Si(s) -2.29 4.34 0.04"}}, "notes": ["cyclo[C(CH2CH3)(SiH3)CHCHCHCH]* is taken as it lands from the gas, with no full bond from its Si to the slab. A form with one may be much lower, and may be the one in which it lands on another face."], "run_times": ["a search for a fragment's poses with the learned potential PET-MAD (110 atoms): 1,531 s on 16 vCPUs (AMD EPYC).", "a search for a step's saddles with the learned potential PET-MAD (110 atoms): 2,300 s on 16 vCPUs (AMD EPYC).", "rev-vdW-DF2 search for a saddle and its ends in our DFT code, with the learned potential PET-MAD choosing the steps, 3 runs (110 atoms): 1,073 to 6,214 s each on 16 vCPUs (AMD EPYC).", "rev-vdW-DF2 relaxation of a slab in our DFT code (90 atoms): 40 s on 16 vCPUs (AMD EPYC).", "rev-vdW-DF2 single point on a slab in our DFT code, with a search for lower electronic states, 3 runs (90 to 110 atoms): 25 to 448 s each on 16 vCPUs (AMD EPYC).", "r²SCAN+rVV10 single point on a slab in our DFT code, with a search for lower electronic states, 2 runs (90 to 110 atoms): 171 to 312 s each on 16 vCPUs (AMD EPYC).", "optB88-vdW single point on a slab in our DFT code, with a search for lower electronic states, 2 runs (90 to 110 atoms): 38 to 114 s each on 16 vCPUs (AMD EPYC).", "RPBE single point on a slab in our DFT code, with a search for lower electronic states, 2 runs (90 to 110 atoms): 40 to 45 s each on 16 vCPUs (AMD EPYC).", "searches for saddles and their ends with a learned potential, and not DFT (110 atoms): 19 s on one shared H100.", "rev-vdW-DF2 relaxation of a held top in our DFT code, with the learned potential PET-MAD choosing the steps (110 atoms): 119 s on 16 vCPUs (AMD EPYC).", "rev-vdW-DF2 force constants of an adsorbate by finite differences in our DFT code, 4 runs (110 atoms): 688 to 891 s each on 16 vCPUs (AMD EPYC, Intel Xeon)."]}